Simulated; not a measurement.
{"formula": "SrNi2Cu", "space_group": "R-3m", "property": "electric field gradients and quadrupole couplings", "method": {"name": "r²SCAN", "program": "our DFT code", "known_error": "In our tests on 74 crystals, none a known magnet or with a U, 83 quadrupole couplings lay typically 10% from the measured ones, but small ones can be far off, and in four salts with nearly degenerate d orbitals Fe's Mössbauer splittings were mostly 1.6 to 3 times too large."}, "notes": ["The gradients are for atoms at rest. Vzz is the tensor's principal value of largest size. A coupling is the size of eQVzz/h, for the isotope's tabulated quadrupole moment Q (Stone, IAEA, INDC(NDS)-0833, 2021).", "The gradient at Ni is less sure than the known error says. In our repeats of gradients over 0.3 × 10²¹ V/m² that passed our other checks, our DFT code's and VASP's sizes differed by over a quarter at 17 of 48 sites of Ni and 12 of 44 of Ir, against 4% of all others.", "The gradients are those of the magnetic state, whose order, uneven filling of the orbitals or slight distortion can give a site a gradient or an asymmetry that the structure's symmetry forbids. Where it makes a site's atoms differ, the largest is given. An NQR line leaves out the hyperfine field of that order, which would split it."], "caution": "Some of these results are doubtful; see the notes after them.", "structure": {"cell": {"a": 4.101, "c": 15.304}, "sites": [["Sr", "3a", 0, 0, 0], ["Ni", "6c", 0, 0, 0.1823], ["Cu", "3b", 0, 0, 0.5]], "relaxed_in": "r²SCAN", "starting_structure": "a calculated one from the Alexandria database"}, "values": {"sites": {"Sr": {"Vzz_1e21_V_per_m2": -8.66, "asymmetry": 0.0, "isotope": "87Sr", "quadrupole_coupling_size_MHz": 63.9, "highest_NQR_line_MHz": 10.6}, "Ni": {"Vzz_1e21_V_per_m2": 1.25, "asymmetry": 0.0, "isotope": "61Ni", "quadrupole_coupling_size_MHz": 4.91, "highest_NQR_line_MHz": 2.46}, "Cu": {"Vzz_1e21_V_per_m2": 3.62, "asymmetry": 0.0, "Vzz_axis": "along c", "isotope": "63Cu", "quadrupole_coupling_size_MHz": 19.3, "highest_NQR_line_MHz": 9.63}}}, "ground_state": {"method": "r²SCAN", "program": "our DFT code", "energy_above_hull_meV_per_atom": 25, "magnetic_order": "ferromagnetic", "kind_of_order_is_decided_in_this_method": false}, "notes_on_the_results": {"notes": ["By Löwdin's projections, Cu's d orbitals hold 9.72 electrons, and dxy + dx²−y² − (dxz + dyz)/2 − dz² is −0.08, with z along the axis of Vzz. These counts move charge from anions to cations, so they compare only between sites with like neighbours, and to about 0.03 electron. A positive imbalance makes Vzz more positive, but uneven p orbitals, which aren't counted, often outweigh it.", "At Sr and Ni, a coarser mesh of k-points may change the gradient by up to a quarter, or by 0.04 × 10²¹ V/m² where it is small.", "The remaining notes are on the crystal's structure and ground state.", "Another structure of this formula, one from Alexandria in space group R3m, lies 10 meV per atom below the crystal.", "The magnetic order is undecided, since the lowest states are too close to rank with confidence. DFT often gives a metal weak moments that the real one lacks, so this one's may not be real."]}, "run_times": {"this_property": ["Our DFT code, r²SCAN single point with electric field gradients, 2 runs (4 atoms, spin-polarised): 1.7 min (5,600 k-points) and 4.4 min (15,680 k-points) on 16 vCPUs (Intel Xeon).", "Our DFT code, r²SCAN single point (4 atoms, 4,000 k-points, spin-polarised): 68 s on 16 vCPUs (Intel Xeon).", "Together these used 1.9 vCPU-hours."]}}